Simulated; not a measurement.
{"formula": "SiC", "space_group": "P3m1", "property": "effective masses", "method": {"name": "r²SCAN without spin–orbit coupling or phonons, as the bare bands' conductivity masses, averaged over each edge's carriers at 300 K", "program": "Our DFT code and BoltzTraP2 26.3.1", "known_error": "In our tests against HSE06 with spin–orbit coupling, r²SCAN's mean masses were 8% off for the electrons of 12 semiconductors and 13% off for the holes of nine, which were mostly too light."}, "notes": ["A carrier's mass is the harmonic mean over directions.", "The distance to the next band is the least at one k-point, among the states within 0.1 eV of the edge.", "The remaining notes are on the crystal's structure and ground state.", "The gap in r²SCAN is typically 20 to 30% too narrow, by our tests."], "caution": "Some of these results are doubtful; see the notes after them.", "structure": {"cell": {"a": 3.078, "c": 67.986}, "sites": [["Si", "1a", 0, 0, 0], ["Si", "1a", 0, 0, 0.0741], ["Si", "1a", 0, 0, 0.1482], ["Si", "1a", 0, 0, 0.2963], ["Si", "1a", 0, 0, 0.3704], ["Si", "1a", 0, 0, 0.5185], ["Si", "1a", 0, 0, 0.5926], ["Si", "1a", 0, 0, 0.7408], ["Si", "1a", 0, 0, 0.8519], ["Si", "1b", "1/3", "2/3", 0.0371], ["Si", "1b", "1/3", "2/3", 0.1852], ["Si", "1b", "1/3", "2/3", 0.2593], ["Si", "1b", "1/3", "2/3", 0.4074], ["Si", "1b", "1/3", "2/3", 0.4815], ["Si", "1b", "1/3", "2/3", 0.6296], ["Si", "1b", "1/3", "2/3", 0.7037], ["Si", "1b", "1/3", "2/3", 0.7778], ["Si", "1b", "1/3", "2/3", 0.926], ["Si", "1c", "2/3", "1/3", 0.1111], ["Si", "1c", "2/3", "1/3", 0.2222], ["Si", "1c", "2/3", "1/3", 0.3333], ["Si", "1c", "2/3", "1/3", 0.4445], ["Si", "1c", "2/3", "1/3", 0.5556], ["Si", "1c", "2/3", "1/3", 0.6667], ["Si", "1c", "2/3", "1/3", 0.8148], ["Si", "1c", "2/3", "1/3", 0.8889], ["Si", "1c", "2/3", "1/3", 0.963], ["C", "1a", 0, 0, 0.0278], ["C", "1a", 0, 0, 0.1019], ["C", "1a", 0, 0, 0.176], ["C", "1a", 0, 0, 0.3241], ["C", "1a", 0, 0, 0.3982], ["C", "1a", 0, 0, 0.5463], ["C", "1a", 0, 0, 0.6204], ["C", "1a", 0, 0, 0.7686], ["C", "1a", 0, 0, 0.8797], ["C", "1b", "1/3", "2/3", 0.0649], ["C", "1b", "1/3", "2/3", 0.213], ["C", "1b", "1/3", "2/3", 0.2871], ["C", "1b", "1/3", "2/3", 0.4352], ["C", "1b", "1/3", "2/3", 0.5093], ["C", "1b", "1/3", "2/3", 0.6574], ["C", "1b", "1/3", "2/3", 0.7315], ["C", "1b", "1/3", "2/3", 0.8056], ["C", "1b", "1/3", "2/3", 0.9538], ["C", "1c", "2/3", "1/3", 0.139], ["C", "1c", "2/3", "1/3", 0.2501], ["C", "1c", "2/3", "1/3", 0.3612], ["C", "1c", "2/3", "1/3", 0.4723], ["C", "1c", "2/3", "1/3", 0.5834], ["C", "1c", "2/3", "1/3", 0.6945], ["C", "1c", "2/3", "1/3", 0.8426], ["C", "1c", "2/3", "1/3", 0.9167], ["C", "1c", "2/3", "1/3", 0.9908]], "relaxed_in": "r²SCAN", "starting_structure": "a calculated one from the Materials Project"}, "values": {"electron_mass_mₑ": 0.5, "electron_masses_by_direction_mₑ": {"in the ab plane": 0.35, "along c": 6.0}, "electron_density_of_states_mass_mₑ": 0.95, "effective_density_of_conduction_states_at_300_K_per_cm3": 2.3e+19, "conduction_bottom_at": "L", "distance_to_the_next_conduction_band_eV": 0.04, "hole_mass_mₑ": 1.7, "hole_masses_by_direction_mₑ": {"in the ab plane": 1.3, "along c": 7.4}, "hole_density_of_states_mass_mₑ": 2.0, "effective_density_of_valence_states_at_300_K_per_cm3": 7.2e+19, "valence_top_at": "Γ", "distance_to_the_next_valence_band_eV": 0.0}, "measured": ["Measured on SiC (alpha, wurtzite, P63mc): electron mass 0.6 m_e (300 K).", "Measured on SiC (6H, P63mc): electron mass 0.42 m_e (in the basal plane, 300 K, average perpendicular to c).", "Measured on SiC (4H, P63mc): electron mass 0.33 m_e (along c, 300 K).", "Measured on SiC (phase not stated): electron mass 0.6 m_e (mean value).", "Measured on SiC (4H, P63mc): electron mass 0.42 m_e (in the basal plane, 300 K, average perpendicular to c).", "Measured on SiC (6H, P63mc): electron mass 2 m_e (along c, 298 K).", "Measured on SiC (α, wurtzite, P63mc): electron mass 0.6 m_e.", "Measured on SiC (4H, P63mc): electron mass 0.42 m_e (in the basal plane, 298 K).", "Measured on SiC (6H, P63mc): electron mass 2 m_e (along c, M-L direction).", "Measured on SiC (6H, P63mc): hole mass 1 m_e.", "Measured on SiC (4H, P63mc): hole mass 0.66 m_e (in the basal plane).", "Measured on SiC (6H, P63mc): hole mass 1.85 m_e (along c, 298 K).", "Measured on SiC (α, P63mc): hole mass 1 m_e (weighted average).", "Measured on SiC (4H, P63mc): hole mass 0.66 m_e (in the basal plane, 298 K).", "Measured on SiC (α, hexagonal, P63mc): hole mass 1 m_e.", "Measured on SiC (6H, P63mc): hole mass 0.66 m_e (in the basal plane).", "Measured on SiC (4H, P63mc): hole mass 1.75 m_e (along c, 298 K)."], "ground_state": {"method": "r²SCAN", "program": "our DFT code", "energy_above_hull_meV_per_atom": 0, "magnetic_order": "none"}, "notes_on_the_results": {"notes": ["Two bands meet at the valence top.", "A check of the slopes at some points suggests that the interpolation makes the holes about 13% too heavy.", "The remaining notes are on the crystal's structure and ground state.", "Another structure of this formula is level with the crystal within the error of its estimate. The estimate rests on a stored DFT result in VASP's r²SCAN, shifted by a fit to the scale of our DFT code's r²SCAN. Only the shift depends on a structure that a learned potential relaxed."]}, "run_times": {"this_property": ["Our DFT code, r²SCAN single point with band energies, 7 runs (54 atoms, 64 k-points): from 14 s (bands at 1 k-point) to 2.8 min (bands at 320 k-points) on 16 vCPUs (AMD EPYC), summing to 7.5 min.", "BoltzTraP2, band interpolation and Boltzmann transport (54 atoms, 33 bands, 107 irreducible k-points): 69 s on 4 vCPUs (AMD EPYC).", "Together these used 2.1 vCPU-hours."]}}